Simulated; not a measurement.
{"formula": "MgCoNi2C", "space_group": "P4/mmm", "property": "magnetic ground state among collinear orders", "method": {"name": "r²SCAN", "program": "dft", "known_error": "On metals of V to Ni other than oxides and halides in our tests, it told rightly whether a magnet has a net moment or is an antiferromagnet in 82 of 96, made strong magnets' net moments 14% too large on average, and gave moments to 13 of 22 that have no magnetic order. Its competing phases and elements may have used any of our builds. Put on one zero, their energies agreed within 0.13 meV per atom in nine of ten, but about one magnetic run in fifty ended in another state."}, "notes": ["The moments are spins alone, and a site's is that within a sphere whose radius is about 0.4 of its atom's shortest bond.", "The polarisation is averaged over about 0.1 eV.", "Moments that are too large can reverse the polarisation's sign, as they do in iron.", "r²SCAN puts the magnetic metals Cr, Fe and Co too low in energy beside many of their compounds, so one that has been made can seem unstable, most of all where that element is among its competing phases.", "In our tests r²SCAN made most magnetic metals' net moments too large, a few by over half. A weak moment can be several times too large, and even a large one may not be real."], "caution": "Some of these results are doubtful; see the notes after them.", "values": {"magnetic_order": "ferromagnetic", "kind_of_order_is_decided_in_this_method": true, "net_moment_μB_per_formula_unit": 1.13, "magnetisation_T": 0.24, "site_moments_μB": {"Co": 1.42, "Ni": -0.1}, "spin_polarisation_at_fermi_level_percent": 55, "list_of_orders": [{"order": "parallel spins", "energy_meV_per_magnetic_atom": 0}, {"order": "spins opposed in half of the other Co–Co pairs at 3.79 Å and all of the bridged Co–Co pairs at 3.79 Å", "energy_meV_per_magnetic_atom": 44}, {"order": "spins opposed in none of the other Co–Co pairs at 3.79 Å and half of the bridged Co–Co pairs at 3.79 Å", "energy_meV_per_magnetic_atom": 46}, {"order": "spins opposed in all of the other Co–Co pairs at 3.79 Å and all of the bridged Co–Co pairs at 3.79 Å", "energy_meV_per_magnetic_atom": 55}]}, "structure": {"cell": {"a": 3.786, "c": 3.793}, "sites": [["Mg", "1a", 0, 0, 0], ["Co", "1c", 0.5, 0.5, 0], ["Ni", "2e", 0, 0.5, 0.5], ["C", "1d", 0.5, 0.5, 0.5]], "relaxed_in": "r²SCAN", "starting_structure": "a calculated one from the Alexandria database"}, "ground_state": {"method": "r²SCAN", "program": "dft", "energy_above_hull_meV_per_atom": 39}, "notes_on_the_results": {"notes": ["By their coarse meshes of k-points, the list's energies can be several meV off.", "This is the lowest state found from eight collinear starts. The list's distances and energies, per Co, are from rougher runs with fewer k-points, on the structure relaxed from parallel spins. With the two compared states relaxed and with the full k-points, the best other state lies 32 meV per Co higher. The list leaves out further states, from +53 up."]}}